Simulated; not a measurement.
{"fragment": "WOCl3", "formula": "WOCl3", "covered_by": "O*, 15 in the cell, or 12.1 a nm²", "face": "tetragonal WSi₂(112)", "about": "Part of a network of reactions for the thermal atomic layer deposition of WSi2 on itself. The slab was cut from the crystal at rev-vdW-DF2's lattice (a = 3.226, c = 7.858 Å), and is 8.4 Å thick, with its lowest 57% of atoms held and Si outermost. In rev-vdW-DF2 it had the lowest surface energy of 19 endings of 9 low-index faces that aren't polar, each in its smallest cell, at chemical potentials midway between those of the film's equilibria with its two neighbouring solids. In rev-vdW-DF2's tests of this slab with Cl, CO and an adatom, a finer k-mesh than the energies' moved an energy of adsorption by up to 0.005 eV (0.3%), a wider cell (where the site was the same) by 0.04 eV (2.4%), and more held layers by 0.09 eV (5.5%), where the percentages are of those energies' mean size. Its outer atoms shift off their symmetric places, in patterns that lie within 0.02 eV a cell of one another. The film is taken to be this form of the crystal, though it may grow in another, or be amorphous.", "method": "Plane-wave PAW DFT in our DFT code. rev-vdW-DF2 made the structures and vibrations, from starts that learned potentials proposed, and r²SCAN+rVV10, optB88-vdW and RPBE are single points on those structures. optB88-vdW is close kin to rev-vdW-DF2, so their agreement shows little. RPBE has no dispersion, so it binds large fragments too weakly, to the slab and to each other. A star marks what is adsorbed. Energies are electronic, with no zero-point energy unless they say so. PET-MAD ran with D3 dispersion. The slab is W24Si60, with its lowest 48 atoms held, in a cell of 1.24 nm² by 25 Å, with a dipole correction. Its k-mesh is 2×2 shifted for structures and 3×3 for energies, which are extrapolated from a Gaussian smearing of 0.2 eV. Each energy had a search for lower electronic states. rev-vdW-DF2's also tested for a magnet, and the other methods have spin only where it found one. In a bond or a structure the slab's atoms are marked (s) and the layer's (l), and z is from the slab's highest atom under the layer alone. Atoms count as bonded within 1.22 times the sum of their covalent radii plus 0.1 Å, and hollows of different stacking aren't told apart. Wavenumbers are with the slab held still, so by the reduced mass the stretch of a bond to one of its atoms is too low, by up to about half where that atom is much the lighter. The layer is held still too, so the stretch of a heavy atom's bond to one of its light atoms can be several times too low. The layer's copies are spectators, and whatever the equation names is added to them. Every structure has that same count, which stay whole on the slab but are arranged anew, and its energy is taken against the layer alone, as its own search arranged it, which needn't be the lowest way. What is added can squeeze the spectators into the rest of a small cell, which can cost more than on a wide face at this coverage. Only a metal atom that is added, bare or in a complex, may bond to spectators, and not if one of its ligands is their like. Any other bond to one counts as another species, and so as another step. Whether such a layer would form, or last at a process's temperature, isn't tested here.", "the_layer_alone_in_rev-vdW-DF2": {"copies_by_their_bonds": {"O to 2 Si": 9, "O to 2 Si and 1 W": 6}, "copies_under_a_slab_atom": 3, "it_rebuilds_the_face": "It moves atoms of the slab by up to about 1.4 Å."}, "known_errors": ["Against 9 binding energies of H, O and small molecules on Ru, Rh and Ir, derived from measurements, the mean absolute error was 0.33 eV (29% of the mean size) in rev-vdW-DF2, 0.49 (43%) in r²SCAN+rVV10, 0.33 (29%) in optB88-vdW and 0.29 (25%) in RPBE. In rev-vdW-DF2, all of them were too strong. RPBE's error is mostly that of NH₃ and two alkanes, which it binds too weakly or not at all. In rev-vdW-DF2, 7 differences between them of over 0.2 eV (0.61 on average) were 25% off, and 100% had the right sign. So rev-vdW-DF2 missed our pass mark (0.2 eV and 25%, with differences under 50% off and 85% right in sign). Trends between faces are barely tested. No measured case had a halogen, a precursor or a large ligand, or was on Mo or a compound.", "In all 26 whole reactions that were checked against tabulated enthalpies (of metal halides, carbonyls and RuO₄), all four methods put the way from the gaseous precursor to the film too far uphill, by a mean 1.6 to 1.9 eV a molecule (47% to 57% of the mean size). Their spread doesn't show this error, and how it's shared among the steps is unknown.", "That check is of clean faces. Among spectators only two values were checked, water's binding among O on Ru and CO's barrier to burning among O on Rh (with 0.44 of a layer, against the measured 0.5), and the mean absolute error was 0.18 eV (20% of the mean size) in rev-vdW-DF2, 0.33 (37%) in r²SCAN+rVV10, 0.18 (21%) in optB88-vdW and 0.27 (30%) in RPBE. These are too few for a pass.", "A lower arrangement may exist. A fragment that is no step's reactant has seldom had such a start.", "Of 161 random states and tops on covered faces, a search twice as long from another seed found one lower by over 0.1 eV for 29 (18%), by 1.12 eV at most, and only a higher one for 25. It found one for 1 of the 2 that had none.", "In 14 random cases with no spin in the narrower cells, VASP's r²SCAN+rVV10 gave the saddles' heights over their two ends within 0.008 eV of this program's on average (1.0% of their mean size), and 0.04 eV at worst."], "search": "The learned potential PET-MAD relaxed 124 starts, and then 64 changes to the lowest. Some were set aside, as it bonded to a spectator (55 starts); it broke up (24 starts); one of the slab's atoms left its site (8 starts); two spectators came within bonding distance (2 starts). Another learned potential relaxed the lowest again. DFT relaxed 2 of the proposed structures.", "reaction": "WOCl3(g) → WOCl3*", "its_energy_eV": {"clean": {"rev-vdW-DF2": -3.08, "r²SCAN+rVV10": -3.3, "optB88-vdW": -3.04, "RPBE": -1.39}}, "rise_from_the_clean_face_eV": {"rev-vdW-DF2": 2.49, "r²SCAN+rVV10": 2.12, "optB88-vdW": 2.51, "RPBE": 2.69, "range": "0.57 eV, 23% of their mean size (0.39 eV without RPBE)", "signs": "agree"}, "in_rev-vdW-DF2": {"bonded": "W to 5 Si and 2 W; Cl to 1 Si (×3); O to 1 Si and 1 W", "bonded_on_the_clean_face": "W to 5 Si and 2 W; Cl to 1 Si (×2); O to 1 Si and 1 W", "bonds_to_the_slab_Å": {"W1–Si(s)": [2.5, 2.56, 2.6, 2.94, 3.11], "W1–W(s)": [2.97, 3.1], "Cl2–Si(s)": [2.11], "Cl3–Si(s)": [2.2], "Cl4–Si(s)": [2.26], "O5–Si(s)": [1.72], "O5–W(s)": [2.16]}, "own_bonds_Å": {"W1–Cl2": 2.86, "W1–Cl3": 2.51, "W1–Cl4": 2.62, "W1–O5": 2.04}, "bader_charge_e": -2.29, "bader_charges_e": {"W1": 0.95, "Cl2": -0.64, "Cl3": -0.63, "Cl4": -0.62, "O5": -1.35}, "work_function_eV": {"the_layer_alone": 5.66, "with_it": 5.87}, "to_the_nearest_spectators_Å": ["Cl3–O(l) 2.76", "Cl2–O(l) 2.86", "Cl4–O(l) 2.90"], "structure_Å": "W1 0.00 0.00 0.02; Cl2 -1.98 -0.77 1.94; Cl3 0.92 -1.60 1.72; Cl4 0.91 1.85 1.64; O5 -1.62 1.25 0.01; Si(s) -0.21 -0.09 -2.47; W(s) 2.17 -0.84 -1.82; W(s) -1.01 2.32 -1.76; Si(s) 1.51 1.62 -1.27; Si(s) -1.77 -1.51 -1.14; Si(s) 1.72 -2.59 -0.07; Si(s) -2.92 0.17 0.30; Si(s) 0.28 3.48 0.20; O(l) 3.13 -2.92 0.73; O(l) -4.15 0.89 1.10; O(l) -0.98 4.01 1.16"}, "doubts": ["Some of these results are doubtful; see the notes after them."], "notes_on_the_results": {"doubts": ["WOCl3*, with the layer, moves an atom of the slab by about 1.87 Å, so it doesn't simply lie on the face as that was cut.", "In rev-vdW-DF2 1 of 2 starts of WOCl3* didn't stay as they were. The lowest of those moved an atom of the surface by 2.1 Å, 0.12 eV below the given state, which may be short-lived.", "WOCl3* on the clean face moves an atom of the slab by 1.48 Å, so it doesn't simply lie on the face as that was cut.", "In rev-vdW-DF2 2 of 5 starts of WOCl3* on the clean face didn't stay as they were. The lowest of those became WOCl2* + Cl*, 0.33 eV below the given state, which may be short-lived."]}, "run_times": ["a search for a fragment's layers with the learned potential PET-MAD (113 atoms): 4,256 s on 16 vCPUs (AMD EPYC).", "anneals by molecular dynamics, and relaxations with a learned potential, and not DFT (99 atoms): 131 s on one shared H100.", "relaxations with a learned potential, and not DFT, 2 runs (99 to 104 atoms): 1 to 2 s each on one shared H100.", "rev-vdW-DF2 relaxation of a slab in our DFT code, 5 runs (99 to 104 atoms): 96 to 1,015 s each on 16 vCPUs (AMD EPYC, Intel Xeon).", "rev-vdW-DF2 single point on a slab in our DFT code, with a search for lower electronic states, 3 runs (99 to 104 atoms): 31 to 894 s each on 16 vCPUs (AMD EPYC, Intel Xeon).", "a search for a fragment's poses with the learned potential PET-MAD (89 atoms): 743 s on 16 vCPUs (AMD EPYC).", "a search for a fragment's poses among spectators with the learned potential PET-MAD (104 atoms): 927 s on 16 vCPUs (Intel Xeon).", "r²SCAN+rVV10 single point on a slab in our DFT code, with a search for lower electronic states, 2 runs (99 to 104 atoms): 160 to 175 s each on 16 vCPUs (AMD EPYC, Intel Xeon).", "optB88-vdW single point on a slab in our DFT code, with a search for lower electronic states, 2 runs (99 to 104 atoms): 53 to 62 s each on 16 vCPUs (AMD EPYC).", "RPBE single point on a slab in our DFT code, with a search for lower electronic states, 2 runs (99 to 104 atoms): 61 to 97 s each on 16 vCPUs (AMD EPYC, Intel Xeon).", "rev-vdW-DF2 force constants of an adsorbate by finite differences in our DFT code (104 atoms): 1,004 s on 16 vCPUs (Intel Xeon)."]}